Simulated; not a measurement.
{"step": "CH2CH2CH2C* → CHCH2CH2C* + H*", "face": "Ir(111)", "about": "Part of a network of reactions for the thermal atomic layer deposition of Ir on itself. The slab was cut from the crystal at rev-vdW-DF2's lattice (a = 3.859 Å), and is 11.1 Å thick, with its lowest 67% of atoms held. In rev-vdW-DF2's tests of this slab with Cl, CO and an adatom, a finer k-mesh than the energies' moved an energy of adsorption by up to 0.02 eV (1.0%), a wider cell (where the site was the same) by 0.05 eV (2.3%), and more held layers by 0.06 eV (2.9%), where the percentages are of those energies' mean size.", "method": "Plane-wave PAW DFT in our DFT code. rev-vdW-DF2 made the structures and vibrations, from starts that learned potentials proposed, and r²SCAN+rVV10, optB88-vdW and RPBE are single points on those structures. optB88-vdW is close kin to rev-vdW-DF2, so their agreement shows little, and RPBE has no dispersion, so it binds large fragments too weakly. A star marks what is adsorbed. Each fragment is alone in its cell on a clean face, where a film that grows is crowded and rough. Energies are electronic, with no zero-point energy unless they say so. The slab is Ir96, with its lowest 64 atoms held, in a cell of 1.03 nm² by 27.5 Å, with a dipole correction. Its k-mesh is 2×2 shifted for structures and 3×3 shifted for energies, which are extrapolated from a Gaussian smearing of 0.2 eV. Each energy had a search for lower electronic states. rev-vdW-DF2's also tested for a magnet, and the other methods have spin only where it found one. Wavenumbers are with the slab held still, so by the reduced mass the stretch of a bond to one of its atoms is too low, by up to about half where that atom is much the lighter. Reactants and products are each at their lowest found, and apart, from runs that aren't among those timed here. Atoms count as bonded within 1.22 times the sum of their covalent radii plus 0.1 Å, and hollows of different stacking aren't told apart.", "search": "The learned potential PET-MAD began 18 scans and 40 guesses with the bonds half made, and refined the lowest, which it also tried at 24 other places. Another learned potential climbed from 32 copies of the lowest tops. DFT tried 3 of the lowest paths, and a lower one may exist. Moves between sites and conformers are taken to be faster than the step. One calculator jumped between all these structures, which is the likely cause of any warning on its trajectory's energy.", "known_errors": ["Against 15 barriers of small molecules on Ru, Rh, Ir and NiAl, derived from measurements (three are those of functionals that match molecular beams, one of them RPBE), the mean absolute error was 0.41 eV (46% of the mean size) in rev-vdW-DF2, 0.50 (55%) in r²SCAN+rVV10, 0.35 (39%) in optB88-vdW and 0.16 (18%) in RPBE. On average rev-vdW-DF2 put the 7 from the gas 0.56 eV (77%) too low, the 5 splittings on the surface 0.29 eV (31%) too low and the 3 recombinations 0.28 eV (22%) too high. In rev-vdW-DF2, 29 differences between them of over 0.2 eV (0.87 on average) were 58% off, and 86% had the right sign. So rev-vdW-DF2 missed our pass mark (0.2 eV and 25%, with differences under 50% off and 85% right in sign). RPBE met it. Trends between faces are barely tested. No measured case had a halogen, a precursor or a large ligand, or was on Mo or a silicide.", "A random 162 steps were searched again on PET-MAD alone, about three times as hard and from another seed. In rev-vdW-DF2 its top was over 0.1 eV lower (about 14% of a typical barrier) in 24, and that much higher in 11. Only 10 of the lower ones were converged saddles that lead to the products, and those were at most 0.5 eV lower.", "As a test of the program alone, VASP made r²SCAN+rVV10 single points on the same structures for 1099 steps of smaller fragments without spin. Its barriers differed from our DFT code's by a mean 0.004 eV (0.6% of their mean size), and by at most 0.03."], "outcome": "The top is a saddle that was converged on DFT's forces, with a negative curvature along its mode. DFT relaxations from its two sides gave the structures before and after it. Those could stop at 0.05 eV/Å, so either may be a shelf and no true minimum.", "top_above_the_reactants_eV": {"rev-vdW-DF2": 0.49, "r²SCAN+rVV10": 0.42, "optB88-vdW": 0.61, "RPBE": 0.62, "range": "0.20 eV, 37% of their mean size (0.19 eV without RPBE)"}, "reaction_energy_eV": {"rev-vdW-DF2": 0.05, "r²SCAN+rVV10": -0.03, "optB88-vdW": 0.14, "RPBE": 0.15, "range": "0.18 eV, of values near zero (0.17 eV without RPBE)", "signs": "too near zero to tell"}, "rates": {"about": "By transition-state theory, at kT/h over the highest in free energy of the top and the two sides, with no tunnelling, diffusion or count of equivalent paths. Where two fragments meet, a constant is per site, and is to be multiplied by both coverages. The adsorbate's atoms vibrate harmonically on a rigid slab, with imaginary modes and those under 50 cm⁻¹ raised to that, which understates the entropy of what is loosely bound.", "°C": [200, 300, 400], "forward": {"rev-vdW-DF2_zero_point_change_to_the_top_eV": -0.14, "rev-vdW-DF2_prefactor_over_the_top_at_300_°C_per_s": "4.8e+12", "log10_rate_constant_per_s": {"rev-vdW-DF2": [8.9, 9.6, 10.1], "r²SCAN+rVV10": [9.7, 10.2, 10.6], "optB88-vdW": [7.6, 8.5, 9.2], "RPBE": [7.5, 8.4, 9.1], "range": [2.2, 1.8, 1.5], "range_without_RPBE": [2.1, 1.7, 1.4]}}, "backward": {"rev-vdW-DF2_zero_point_change_to_the_top_eV": -0.01, "rev-vdW-DF2_prefactor_over_the_top_at_300_°C_per_s": "4.3e+12", "log10_rate_constant_per_s": {"rev-vdW-DF2": [7.9, 8.8, 9.4], "r²SCAN+rVV10": [7.9, 8.8, 9.3], "optB88-vdW": [7.7, 8.6, 9.2], "RPBE": [7.7, 8.5, 9.2], "range": [0.2, 0.3, 0.2], "range_without_RPBE": [0.2, 0.2, 0.2]}}}, "in_rev-vdW-DF2": {"apart": {"CH2CH2CH2C*": "C to 3 Ir; C to 1 Ir", "CHCH2CH2C*": "C to 3 Ir; C to 2 Ir", "H*": "H to 1 Ir"}, "along_the_path": {"before": {"eV_against_the_top_on_the_structures_mesh": -0.46, "parting_C8–H10_Å": 1.1, "bonded": "C to 3 Ir; C to 1 Ir"}, "top": {"eV_against_the_top_on_the_structures_mesh": 0.0, "parting_C8–H10_Å": 1.54, "bonded": "C to 3 Ir; C to 2 Ir; H to 1 Ir"}, "after": {"eV_against_the_top_on_the_structures_mesh": -0.34, "parting_C8–H10_Å": 2.44, "bonded": "C to 3 Ir; C to 2 Ir; H to 1 Ir"}}, "at_the_top": {"bonds_to_the_slab_Å": {"C1–Ir(s)": [2.02, 2.04, 2.04], "C8–Ir(s)": [2.08, 2.22], "H10–Ir(s)": [1.66]}, "own_bonds_Å": {"C1–C2": 1.51, "C2–C5": 1.55, "C5–C8": 1.53}, "bader_charge_e": -0.33, "bader_charges_e": {"C1": -0.37, "C2": 0.06, "C5": 0.05, "C8": -0.2}, "work_function_eV": {"clean": 5.75, "with_it": 4.81}, "d_band_centre_of_the_bonded_atoms_when_clean_eV": -2.13, "largest_move_of_a_slab_atom_Å": 0.22, "wavenumbers_cm-1": "763i 130 209 234 337 415 446 466 526 531 615 823 883 941 979 984 1063 1089 1140 1226 1247 1266 1402 1409 1947 2877 2921 2926 2957 2973", "structure_Å": "C1 0.00 0.00 1.31; C2 -0.21 0.37 2.76; H3 -0.67 -0.45 3.33; H4 0.78 0.58 3.22; C5 -1.09 1.65 2.79; H6 -2.11 1.38 2.47; H7 -1.15 2.06 3.82; C8 -0.44 2.64 1.82; H9 0.40 3.16 2.30; H10 -1.40 3.85 1.87; Ir(s) 1.44 -0.82 0.12; Ir(s) 0.07 1.62 0.08; Ir(s) -1.36 -0.83 0.07; Ir(s) -1.32 3.90 0.22"}}, "run_times": ["a search for a fragment's poses with the learned potential PET-MAD (106 atoms): 738 s on 16 vCPUs (AMD EPYC).", "a search for a step's saddles with the learned potential PET-MAD (106 atoms): 590 s on 16 vCPUs (AMD EPYC).", "rev-vdW-DF2 search for a saddle and its ends in our DFT code, with the learned potential PET-MAD choosing the steps (106 atoms): 1,375 s on 16 vCPUs (AMD EPYC).", "rev-vdW-DF2 relaxation of a slab in our DFT code (96 atoms): 58 s on 16 vCPUs (AMD EPYC).", "rev-vdW-DF2 single point on a slab in our DFT code, with a search for lower electronic states, 3 runs (96 to 106 atoms): 30 to 721 s each on 16 vCPUs (AMD EPYC).", "r²SCAN+rVV10 single point on a slab in our DFT code, with a search for lower electronic states, 2 runs (96 to 106 atoms): 206 to 353 s each on 16 vCPUs (AMD EPYC).", "optB88-vdW single point on a slab in our DFT code, with a search for lower electronic states, 2 runs (96 to 106 atoms): 52 to 126 s each on 16 vCPUs (AMD EPYC).", "RPBE single point on a slab in our DFT code, with a search for lower electronic states, 2 runs (96 to 106 atoms): 39 to 90 s each on 16 vCPUs (AMD EPYC).", "searches for saddles and their ends with a learned potential, and not DFT (106 atoms): 5 s on one shared H100.", "rev-vdW-DF2 force constants of an adsorbate by finite differences in our DFT code, 2 runs (106 atoms): 961 to 1,008 s each on 16 vCPUs (AMD EPYC)."]}